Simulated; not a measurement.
{"formula": "Sr3AlSb3", "space_group": "Cmce", "property": "band gap under pressure", "method": {"name": "r²SCAN+rVV10, from cells of slightly less and more volume with the shape and atoms relaxed, at 0 K", "program": "dft", "known_error": "In our tests of r²SCAN on nine mostly stiff crystals without moments, the gap's dE/d ln V was on average 1.0 eV from the measured one and its dE/dP 7 meV per GPa, though a soft crystal's error per GPa can be many times that."}, "notes": ["The slopes leave out spin–orbit coupling, which can change them.", "The remaining notes are on the crystal's structure and ground state.", "Without spin–orbit coupling, a narrow gap in r²SCAN+rVV10 of a compound of Sb, Te, Hg or Tl can be too wide as well as too narrow.", "With spin–orbit coupling a gap in r²SCAN+rVV10 is usually too narrow, so it needn't be nearer the real one than the gap without."], "caution": "The crystal's structure or ground state is in some doubt; see the notes after the results.", "structure": {"cell": {"a": 20.419, "b": 6.906, "c": 13.525}, "sites": [["Sr", "8f", 0, 0.1888, 0.1466], ["Sr", "16g", 0.1758, 0.1968, 0.8702], ["Al", "8d", 0.4138, 0, 0], ["Sb", "8f", 0, 0.2126, 0.3929], ["Sb", "16g", 0.1605, 0.2114, 0.6223]], "relaxed_in": "r²SCAN+rVV10", "starting_structure": "a calculated one from the Materials Project"}, "values": {"gap_slope_with_pressure_meV_per_GPa": -39.2, "gap_slope_with_log_volume_eV": 1.51, "least_direct_gap_slope_with_log_volume_eV": 1.51, "hydrostatic_bulk_modulus_GPa": 38.6}, "measured": ["Measured: bulk modulus 34.2 GPa (speed of sound)."], "ground_state": {"method": "r²SCAN+rVV10", "program": "dft", "energy_above_hull_meV_per_atom": 0, "band_gap_eV": 0.8, "band_gap_with_spin_orbit_eV": 0.62, "magnetic_order": "none"}, "notes_on_the_results": {"notes": ["With 2% less and more volume (steps of 0.02 in ln V), and the shape and atoms relaxed, the pressure changes by +0.81 and −0.74 GPa, which is a bulk modulus of 38.6 GPa. Each 1% of volume changes a by 0.36%, b by 0.34% and c by 0.30%.", "The r²SCAN+rVV10 gap changes by −31 meV when squeezed and by +29 meV when stretched, so dE/d ln V is 1.51 eV and dE/dP is −39.2 meV per GPa.", "The gap stays direct, so the least direct gap has nearly the same slope.", "The remaining notes are on the crystal's structure and ground state.", "The ground state's band edges weren't searched for again with spin–orbit coupling, so its gap with that may be too wide."]}, "run_times": {"this_property": ["r²SCAN+rVV10 relaxation in a fixed cell, 6 runs (28 atoms, 48 k-points): from 39 s (3 steps) to 74 s (4 steps) on 16 vCPUs (AMD EPYC), summing to 5.5 min.", "r²SCAN+rVV10 single point with band energies, 3 runs (28 atoms, 45 k-points, bands at 16 k-points): 24 to 36 s each on 16 vCPUs (AMD EPYC), summing to 91 s.", "Together these used 1.9 vCPU-hours."]}}